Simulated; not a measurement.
{"title": "Diffusion of Ag through Ti₅Si₃, by Ti vacancies", "series": ["Ag in silicides, on a metal's site", "Guests in Ti₅Si₃, on the Ti site"], "method": "Plane-wave PAW DFT in our DFT code, in a neutral periodic cell of the ideal crystal, of fixed size, at 0 K, with no zero-point energy or spin–orbit coupling. The learned potential PET-OMat-S 1.0 proposed starting structures, and gives none of the values. r²SCAN relaxed them with quicker settings: a 2×2×2 k-mesh, a smearing of 0.2 eV, coarser grids, larger cores for a host's late metals, and plane waves that fade out around 390 eV. r²SCAN's energies are single points at those structures, on a 5×5×5 mesh (interpolated from a coarser one) with that cutoff at 450 eV and a search for lower electronic and magnetic states, and are extrapolated from a smearing of 0.1 eV to none. PBEsol, RPBE and optB86b-vdW gave single points on the coarse mesh, with spin only where r²SCAN has moments and with those structures stretched to each one's own lattice, and take r²SCAN's correction for the mesh.", "search": "The potential found 27 forms and tried 98 paths between them. r²SCAN then made 16 relaxations, screened the saddles that could matter by single points, and made 5 climbing-image elastic bands, from bent starts. No saddle's vibrations were calculated. The search allows one vacancy, within 5.7 Å of the guest, and at most one host atom on a wrong site, so it leaves out clusters of vacancies. This is diffusion through the perfect lattice, while in a real film grain boundaries are often much faster.", "definitions": "The migration barrier is the highest saddle of the lowest path found on which the guest can travel without end, over the defect's lowest form. The pair has to travel as a whole, so the vacancy must also get round the guest, or leave it and come back. A binding energy is positive where the two attract. The activation energies are the highest saddle over the lone guest on its site, with and without the cost of making the vacancy, and hold at low temperature while few guests are paired. But where a vacancy costs less than the binding energy, most guests on these sites are paired in equilibrium, so the one with equilibrium vacancies counts from the pair, and equals the migration barrier. Clusters aren't allowed for. A guest that prefers another sort of site has to pay that difference too. A removed host atom goes to a reservoir at either of two limits. Each is where the host meets that pure element (hexagonal close-packed Ti; diamond-cubic Si) or, if that comes first, where the other element's vacancies cost nothing. Each method has its own limits, which are named as in r²SCAN. These are outer bounds, which ignore antisites, the host's other compounds and any that the guest would form. A relaxation volume is by how much the defect would swell the crystal at a fixed shape (which the bulk modulus also assumes), and directions are on the conventional cell's three axes.", "known_errors": "Against measurements, the main method's activation energies with equilibrium vacancies, taken at a pure element's chemical potential or midway between the two and not at these records' narrower limits, were 51% off on average (2.25 eV, and at worst 101% too high, for Mo in MoSi₂) for 10 cases in TiC, ZrC, NbC, NiAl, MoSi₂, TiSi₂, CoSi₂ and TiN, and 9 were too high. That misses our mark for the values. The other functionals erred alike. The cell's size and the search's limits explain a part. The rest, which wasn't tested, is probably that real samples are off stoichiometry, and diffuse by clusters of defects or along boundaries. So diffusion in a real film may be many decades faster. The barrier wasn't checked apart from the other terms. In tests, a final mesh 1.6 times as dense moved 9 barriers by 0.01 eV on average (0.4% of their size, and 0.03 eV at most), and 21 vacancies' formation energies by 0.03 eV on average (1.4% of their size, and 0.13 eV at most). Cells of twice the size moved 14 barriers by 0.09 eV on average (3.0% of their size, and 0.39 eV at most), and 12 vacancies' formation energies by 0.07 eV on average (2.3% of their size, and 0.29 eV at most). VASP in our DFT code's place moved 7 barriers by 0.01 eV on average (0.3% of their size, and 0.02 eV at most), and 4 vacancies' formation energies by 0.01 eV on average (0.3% of their size, and 0.02 eV at most). The search can miss a lower path or form. Of 53 routes that a test searched again, twice as hard and with other potentials, 4 ended with a saddle or a resting form over 0.1 eV lower, and 2 with one that much higher, by up to 23% of the barrier. Binding energies are less sure in proportion. The denser mesh moved 7 of them by 0.03 eV on average (9% of their size, and 0.06 eV at most), and the larger cells moved 10 by 0.04 eV (10%, and 0.14 eV at most).", "host": {"name": "Ti₅Si₃", "structure": "Mn₅Si₃ type", "space_group": "P6_3/mcm (193)", "r²SCAN lattice constants, Å": [7.444, 7.444, 5.113], "r²SCAN bulk modulus, GPa": 148, "supercell": "144 sites, at least 12.89 Å from their images", "formation energy, eV per atom": {"r²SCAN": -0.81, "PBEsol": -0.84, "RPBE": -0.75, "optB86b-vdW": -0.78}, "r²SCAN chemical potentials, in eV from the pure elements'": {"Ti-rich": {"Ti": 0.0, "Si": -2.17}, "Si-rich": {"Ti": -1.3, "Si": 0.0}}}, "values": {"migration barrier, eV": {"r²SCAN": 2.8, "PBEsol": 2.76, "RPBE": 2.54, "optB86b-vdW": 2.69}, "vacancy's formation energy, eV": {"against pure Ti": {"r²SCAN": 2.87, "PBEsol": 3.0, "RPBE": 2.67, "optB86b-vdW": 2.83}, "Ti-rich": {"r²SCAN": 2.87, "PBEsol": 3.0, "RPBE": 2.67, "optB86b-vdW": 2.83}, "Si-rich": {"r²SCAN": 1.56, "PBEsol": 1.66, "RPBE": 1.47, "optB86b-vdW": 1.58}}, "activation energy with equilibrium vacancies, eV": {"Ti-rich": {"r²SCAN": 5.43, "PBEsol": 5.53, "RPBE": 4.99, "optB86b-vdW": 5.29}, "Si-rich": {"r²SCAN": 4.13, "PBEsol": 4.19, "RPBE": 3.79, "optB86b-vdW": 4.05}}, "binding energy of the lowest pair, eV": {"r²SCAN": 0.23, "PBEsol": 0.24, "RPBE": 0.22, "optB86b-vdW": 0.22}, "activation energy at a fixed concentration of vacancies, eV": {"r²SCAN": 2.57, "PBEsol": 2.53, "RPBE": 2.32, "optB86b-vdW": 2.47}, "the path's highest hop that moves the guest": {"in which": "the guest moves 3.05 Å", "its top over the lowest pair, eV": {"r²SCAN": 1.35, "PBEsol": 1.47, "RPBE": 1.24, "optB86b-vdW": 1.32}}, "directions": "That barrier is for travel along [0 0 1] or any equivalent. A vacancy that goes further than 5.7 Å from the guest wasn't tried, and might open more directions at that barrier.", "migration barrier in all three dimensions (an upper bound), eV": {"r²SCAN": 3.22, "PBEsol": 3.15, "RPBE": 3.01, "optB86b-vdW": 3.14}, "agreement": "r²SCAN, PBEsol, RPBE and optB86b-vdW put the migration barrier from 2.54 to 2.80 eV, a spread of 9% of r²SCAN's value."}, "rates": {"about": "Each is log₁₀ of a rate in s⁻¹, as ν exp(−E/kT) with that functional's energy. ν is 5.5 THz, the frequency in a sine-shaped well of the limiting hop's r²SCAN height, length and mass. That leaves out the entropy and the number of equivalent hops, which can add two or more decades, and an error of 0.1 eV is 0.75 decades at 400 °C.", "one pair's passages over the highest saddle": {"100 °C": {"r²SCAN": -25.0, "PBEsol": -24.6, "RPBE": -21.6, "optB86b-vdW": -23.5}, "400 °C": {"r²SCAN": -8.2, "PBEsol": -7.9, "RPBE": -6.3, "optB86b-vdW": -7.4}, "800 °C": {"r²SCAN": -0.4, "PBEsol": -0.2, "RPBE": 0.8, "optB86b-vdW": 0.1}}}, "the lowest form, in r²SCAN": {"form": "The guest is on a site of Ti, 0.14 Å from its centre. Empty site: Ti (3.2 Å from the guest).", "guest's nearest atoms' distances, Å": {"Si": [2.58, 2.59, 2.87, 2.89, 2.94], "Ti": [3.07, 3.11, 3.11, 3.11, 3.13, 3.14, 3.16, 3.17, 3.19]}, "guest's moment, μB": 0.0, "relaxation volume, Å³": -4.6, "atoms around the guest (x y z from it, Å)": "Si 2.10 1.50 -0.02; Si -2.36 -1.08 -0.02; Si 0.61 -1.08 2.59; Si 1.42 -2.51 0.05; Si 0.61 -1.07 -2.67; Ti 0.04 3.07 -0.01; Ti -2.73 1.49 -0.01; Ti 0.96 1.48 2.56; Ti 2.81 -0.70 -1.14; Ti 0.97 1.48 -2.58; Ti -1.79 -0.13 2.57; Ti -1.80 -0.11 -2.60; Ti -0.82 -2.78 -1.29; Ti -0.85 -2.80 1.28"}, "the highest saddle, in r²SCAN": {"on a hop in which": "an atom of Ti moves 3.06 Å", "that atom's nearest atoms' distances, Å": {"Si": [2.4, 2.42, 2.47], "Ti": [2.66], "Ag": [2.8]}, "guest's nearest atoms' distances, Å": {"Si": [2.52, 2.73, 2.76, 3.0], "Ti": [2.8, 2.88, 2.96, 3.0, 3.01, 3.09, 3.16]}, "guest's moment, μB": 0.0, "relaxation volume, Å³": 4.0, "atoms around the guest (x y z from it, Å)": "Si 2.12 1.32 -0.33; Si -2.45 -1.19 0.10; Si 0.62 -1.23 2.39; Ti -1.26 -1.58 -1.94; Ti 1.03 1.34 2.34; Ti 0.09 2.94 -0.31; Si 1.38 -2.63 -0.43; Ti -1.78 -0.25 2.41; Ti -2.68 1.32 -0.29; Ti 2.81 -0.87 0.96; Ti -0.80 -2.94 0.87; Ti 0.97 1.29 -2.89; Ti 2.82 -0.85 -1.63"}, "path": {"about": "Energies here are r²SCAN's with the quicker settings, over form A, which is the lowest with the final ones. These hops can be repeated without end, and each round advances the guest by 2.56 Å along [0 0 1] on average.", "forms": {"A": {"energy, eV": 0.0, "form": "The guest is on a site of Ti, 0.14 Å from its centre. Empty site: Ti (3.2 Å from the guest)."}, "B": {"energy, eV": 0.78, "form": "The guest is on a site of Ti, 0.15 Å from its centre. Empty site: Ti (3.1 Å from the guest)."}}, "hops": [{"from": "A", "to": "B", "in which": "an atom of Ti moves 3.06 Å", "top, eV": 2.76}, {"from": "B", "to": "B", "in which": "the guest moves 3.05 Å", "top, eV": 1.35}, {"from": "B", "to": "A", "in which": "an atom of Ti moves 3.06 Å", "top, eV": 2.76}, {"from": "A", "to": "A", "in which": "an atom of Ti moves 2.27 Å", "top, eV": 1.48}]}, "run_times": ["r²SCAN relaxation of the perfect supercell, in our DFT code (144 atoms): 132 s on 16 vCPUs (AMD EPYC).", "r²SCAN single points at the full cutoff, on the fine mesh with a search for lower electronic states, and on the coarse mesh, in our DFT code, 9 runs (143 to 144 atoms): 1,451 to 6,368 s each on 32 vCPUs (AMD EPYC, Intel Xeon).", "single points in PBEsol, RPBE, optB86b-vdW, in our DFT code, 4 runs (143 to 144 atoms): 262 to 8,447 s each on 8 vCPUs (AMD EPYC, Intel Xeon).", "relaxations of a reference crystal or molecule in each functional, in our DFT code, 8 runs (1 to 16 atoms): 6 to 35 s each on 8 vCPUs (AMD EPYC, Intel Xeon).", "a search for forms and paths with the learned potential PET-OMat-S 1.0, which only proposes structures (143 atoms): 768 s on 8 vCPUs (AMD EPYC).", "a stretch of the search for the lowest path, which is many r²SCAN relaxations and elastic bands, in our DFT code, 2 runs (143 atoms): 2,384 to 2,867 s each on 16 vCPUs (AMD EPYC, Intel Xeon).", "a search for single sites' forms with the learned potential PET-OMat-S 1.0, which only proposes structures, 2 runs (143 to 144 atoms): 133 to 348 s each on 4 vCPUs (AMD EPYC).", "r²SCAN relaxations of one site, in our DFT code, 2 runs (143 to 144 atoms): 279 to 1,267 s each on 8 vCPUs (AMD EPYC)."]}